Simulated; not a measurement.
{"property": "capture of carriers at a defect's level", "host": "α-quartz SiO₂", "formula": "SiO2", "space_group": "P3_221", "defect": "C on a site of Si next to an interstitial H", "symbol": "C_Si–H_i", "level": "(0/-1)", "method": "Every value is calculated by DFT, and not measured, in our plane-wave PAW DFT code. Each is under its method's name: the screened hybrid HSE06; DD-r²SCAN, which is r²SCAN with a share of 1/ε∞ = 0.417 of unscreened exact exchange; the middle-range hybrid HISS; or plain r²SCAN, whose gap is too narrow. The cell has 144 sites, on r²SCAN's lattice, with one mean-value k-point and smooth cutoffs centred on 510 eV (HSE06 and HISS) and 540 eV (DD-r²SCAN and r²SCAN). Each charge's start came from a search of many sites, shapes and spins in r²SCAN and HSE06, on an earlier build. HSE06 relaxed those starts. To find two states that a downhill path joins, one charge's structure is then given the other charge and relaxed. Each method relaxed both states at those spins, and followed each along the line through the minima, with closed shells kept unpolarised. Lower electronic states were searched for at both minima's structures, and not at the other points. The points take a looser SCF tolerance than the default, which moved a test's energy by under 0.2 meV. Where the carrier leaves its orbital on the defect, the difference of the two curves is extended as a straight line. Levels have Kumagai and Oba's correction (Phys. Rev. B 89, 195205), and count from that method's own band edges. The ions beyond the cell are added, as a second vibration that a point charge displaces, to the relaxation energies, Huang–Rhys factors, light, barriers and cross-sections. Cross-sections follow Alkauskas, Yan and Van de Walle (Phys. Rev. B 90, 075202), on each method's anharmonic curves. All take HSE06's electron–phonon coupling with the bands within 26 meV of the edge, uncorrected for the cell's charge, and a point charge's Sommerfeld factor at HSE06's harmonic mean mass. That analysis is by our own code. There is no spin–orbit coupling, dispersion term, vibrational entropy or narrowing of the gap by vibrations.", "lab_check": {"result": "This kind missed most of the marks that were set before it was compared with measurements. Only its levels passed. The figures are HSE06's, mostly for Si, Ge and GaN, and no gate oxide or silicon nitride was checked.", "levels": "Passed in HSE06 and DD-r²SCAN, and missed in the other two. 55 of 57 were found, and missed by 0.13 eV on average (10% of the gap), and by up to 0.67. DD-r²SCAN's missed by 0.13, HISS's by 0.18 and r²SCAN's by 0.28. Differences within a host missed by 0.14 eV, which is 90% of their mean size, though those over 0.2 eV had the right sign in 93% of pairs. The only three in oxides (Ga₂O₃ and ZnO) were all about 0.4 eV too shallow (34 to 71% of their depth). HSE06's gaps of GaN and AlN are 8% too narrow, and the other hybrids' 5 to 16% too wide. Oxides' gaps may be further off.", "relaxation_energies": "Missed. 20 were too large by 0.17 eV on average (53% of the measured mean), as an offset and not a factor, and the other hybrids' were larger still. In GaN about 0.07 eV of that comes from how the measured ones are defined. Changes within a host were good to 28%, and those over 0.1 eV had the right sign in 96% of pairs. Ten phonon energies were 37% too low, largely as they leave out the ions beyond the cell.", "light": "Missed. All 16 energies were too low, by 0.45 eV on average (17%; DD-r²SCAN's missed by 12% and HISS's by 11%) and by up to 1.3 in ZnO, though changes over 0.2 eV within a host all had the right sign. Ten widths in GaN were within 11% on average, but their order was unreliable.", "cross_sections": "Missed badly. 30 of 44 got a value. The 16 that release under three times their relaxation energy were off by a median factor of 10, and by up to 10⁵. The other 14 were off by a median factor of about 6,000, and by up to 10¹⁰ or more, nearly all too low, as were all 7 at attractive centres.", "barriers": "Missed. The cross-sections' own had a value for only 11, which missed by 0.02 eV on average, or as much as their size. Of the 16 classical barriers on the curves, 8 were under 0.1 eV, and the rest were 0.12 to 2.3 eV. So a high barrier or a small cross-section here doesn't show that the real capture is slow."}, "known_error": "A random sample, of 69 levels of 25 defects, was repeated in HSE06 in a cell about twice as large, at one k-point. In gaps over 2 eV the levels moved by 0.3% of the gap on average, the relaxation energies by 1.5% of their mean and the barriers by 5% of theirs. In narrower gaps those were 1.3%, 7% and 27%, the last mostly in a few cases. Cross-sections typically moved under twofold, but at worst by over 10⁵ (in Ge). By the later, fuller set of those repeats, about one in nine distances between the minima, and one in seven Huang–Rhys factors, moved by 10% or more. Searching 26 crossings in all coordinates changed their barriers by about 20% of their mean, and lowered 5 by over 0.1 eV. In a small cell, VASP's HSE06 repeated 172 sums of the two relaxation energies to 0.3% of their mean in the wider gaps, and to 0.5% in the narrower. In one more it ended in another electronic state, and was 55% higher. A barrier that rests on an extended curve is rough. Searching 61 defects again, with three times the random moves, found a lower state at 7 of their 183 stable charges (4%).", "definitions": "Q is the mass-weighted distance along the straight line from the higher charge's minimum (x = 0) to the lower's (x = 1). A charge's relaxation energy is its energy at the other's structure above its own minimum. Its phonon energy is from the cell's curvature along Q about that minimum, and its Huang–Rhys factor counts the phonons in its relaxation. A barrier on the curves is the least classical energy at which the two states meet, with the carrier at its band's edge. Tunnelling or a crossing off the line can make a real activation energy far lower, and a repulsive centre's field adds to it. Marcus's is (released − λ)²/4λ, for the mean relaxation energy λ, where the two are within twofold. A capture is inverted if it releases more than the final charge's relaxation energy. Light's energies are vertical ones, between the level and that band's edge. They're given where they lie in the gap and both charges keep the carrier on the defect, and don't show that it glows. A width is at half height, for a Gaussian. It takes one vibration along the line for all those in the cell, and so is narrower than they would give wherever soft and stiff ones both take part. A cross-section is for direct capture by many phonons alone, into one final structure, and is the coefficient over √(3kT/m), with the density-of-states mass. It leaves out capture through excited or hydrogen-like states, other vibrations, Auger capture and light, so a real one can be far larger. The carrier is taken to be in its band, though many oxides trap holes by themselves. A host's atom between the sites, with an empty site beside it, has sometimes just swung aside by about 1 Å, with its bonds whole. A small v is a vacancy.", "notes_with_values_in_HSE06_unless_they_name_another_method": ["Some of these results are doubtful; see the notes after them."], "band_gap_eV": {"HSE06": 7.82, "DD-r²SCAN": 10.58, "HISS": 8.97, "r²SCAN": 6.61}, "level_above_valence_band_eV": {"HSE06": 6.18, "DD-r²SCAN": 8.09, "HISS": 7.01, "r²SCAN": 5.25}, "distance_between_the_minima_u½Å": {"HSE06": 2.71, "DD-r²SCAN": 2.66, "HISS": 2.69, "r²SCAN": 2.81}, "longest_move_of_an_atom_Å": {"HSE06": 0.47, "DD-r²SCAN": 0.47, "HISS": 0.45, "r²SCAN": 0.45}, "part_of_each_relaxation_energy_from_ions_beyond_the_cell_eV": 0.33, "states": [{"charge": 0, "net_spin_μB": 1, "structure_in_HSE06": "One H lies between the sites, with 1 O at 0.96 Å. One C lies between the sites, with 3 O at 1.33 to 1.38 Å. A 4-fold site of Si is empty, 1.48 Å from the H and 1.09 Å from the C. Those two atoms are 2.52 Å apart.", "relaxation_energy_eV": {"HSE06": 2.07, "DD-r²SCAN": 2.15, "HISS": 2.13, "r²SCAN": 2.07}, "phonon_energy_meV": {"HSE06": 53, "DD-r²SCAN": 55, "HISS": 53, "r²SCAN": 50}, "Huang_Rhys_factor": {"HSE06": 35.0, "DD-r²SCAN": 36.0, "HISS": 37.0, "r²SCAN": 37.0}}, {"charge": -1, "net_spin_μB": 0, "structure_in_HSE06": "One H lies between the sites, with 1 O at 0.96 Å. One C lies between the sites, with 3 O at 1.42 to 1.50 Å. A 4-fold site of Si is empty, 1.10 Å from the H and 1.34 Å from the C. Those two atoms are 2.42 Å apart.", "relaxation_energy_eV": {"HSE06": 2.01, "DD-r²SCAN": 2.18, "HISS": 2.15, "r²SCAN": 1.89}, "phonon_energy_meV": {"HSE06": 59, "DD-r²SCAN": 61, "HISS": 59, "r²SCAN": 55}, "Huang_Rhys_factor": {"HSE06": 31.0, "DD-r²SCAN": 33.0, "HISS": 33.0, "r²SCAN": 31.0}}], "electron_capture": {"reaction": "C_Si–H_i(0) + e⁻ → C_Si–H_i(-1)", "centre": "neutral", "energy_released_eV": {"HSE06": 1.64, "DD-r²SCAN": 2.5, "HISS": 1.96, "r²SCAN": 1.36}, "barrier_on_the_curves_eV": {"HSE06": 0.03, "DD-r²SCAN": 0.02, "HISS": 0.01, "r²SCAN": 0.07}, "Marcus's_barrier_eV": {"HSE06": 0.02, "DD-r²SCAN": 0.01, "HISS": 0.0, "r²SCAN": 0.05}, "emitted_light_eV": {"DD-r²SCAN": 0.32}, "absorbed_light_that_frees_the_carrier_eV": {"HSE06": 3.72, "DD-r²SCAN": 4.64, "HISS": 4.09, "r²SCAN": 3.43}, "direct_multiphonon_cross_section_at_300_K_cm²": {"HSE06": 3.5e-14, "DD-r²SCAN": 4.2e-14, "HISS": 5.8e-14, "r²SCAN": 1.2e-14}, "its_range_among_the_hybrids_in_decades": 0.2, "in_HSE06": {"coupling_eV_per_u½Å": 0.086, "coupling_taken_at": "C_Si–H_i(-1)", "Sommerfeld_factor_at_300_K": 1.0, "coefficient_at_300_K_cm³_per_s": 5.8e-07, "cross_section_cm²": {"150 K": 4.9e-14, "450 K": 2.8e-14}, "its_activation_energy_near_300_K_eV": -0.01}}, "hole_capture": {"reaction": "C_Si–H_i(-1) + h⁺ → C_Si–H_i(0)", "centre": "attractive", "energy_released_eV": {"HSE06": 6.18, "DD-r²SCAN": 8.09, "HISS": 7.01, "r²SCAN": 5.25}, "barrier_on_the_curves_eV": {"HSE06": "over 2.5", "DD-r²SCAN": "over 2.5", "HISS": "over 2.5"}, "Marcus's_barrier_eV": {"HSE06": 2.1, "DD-r²SCAN": "over 2.5", "HISS": "over 2.5", "r²SCAN": 1.35}, "emitted_light_eV": {"HSE06": 4.11, "DD-r²SCAN": 5.94, "HISS": 4.89, "r²SCAN": 3.18}, "its_width_at_0_K_eV": {"HSE06": 0.77, "DD-r²SCAN": 0.79, "HISS": 0.79, "r²SCAN": 0.76}, "absorbed_light_that_frees_the_carrier_eV": {"DD-r²SCAN": 10.26}, "doubts_on_the_cross_section": "An attractive centre often captures much faster through its hydrogen-like states.", "direct_multiphonon_cross_section_at_300_K_cm²": {"HSE06": "under 1e-24", "DD-r²SCAN": "under 1e-24", "HISS": "under 1e-24", "r²SCAN": "under 1e-24"}, "in_HSE06": {"coupling_eV_per_u½Å": 0.012, "coupling_taken_at": "C_Si–H_i(0)", "Sommerfeld_factor_at_300_K": 63.0}}, "agreement_between_methods": {"the_level_lies": {"in the gap's upper half": "HSE06, DD-r²SCAN, HISS and r²SCAN"}, "the_lower_barrier_on_the_curves_is": {"the electron's": "HSE06, DD-r²SCAN, HISS and r²SCAN"}, "the_electron's_capture_is": {"not inverted": "HSE06, HISS and r²SCAN", "inverted": "DD-r²SCAN"}, "the_hole's_capture_is": {"inverted": "HSE06, DD-r²SCAN, HISS and r²SCAN"}, "range_of_λ_among_the_hybrids_as_percent_of_its_mean": 6}, "atoms_in_HSE06": {"orbital_that_takes_the_carrier": "By Löwdin's projections at x = 0.5 and one k-point, which can make like atoms differ, it has 66% on C1 (mostly p), 8% on O2 (mostly p), 8% on O3 (mostly p) and 7% on O4 (mostly p), and 0% on the half of the atoms that is furthest from the defect.", "bonds_and_near_distances_that_change_most_Å_from_0_to_-1": ["O4–C1 1.375 → 1.497", "O3–C1 1.362 → 1.473", "O2–C1 1.329 → 1.419", "Si1–O3 1.645 → 1.602", "O4–Si2 1.645 → 1.606", "Si3–O2 1.605 → 1.570"], "columns": "atom | place at x = 0, in Å from the defect's middle | move to x = 1, in Å | moments at x = 0 and 1, in μB | Bader charges likewise", "nearest_atoms": ["H1 | 0.95 0.71 0.61 | -0.09 -0.31 -0.35 | 0.00 0.00 | 0.63 0.67", "C1 | -0.94 -0.52 -0.54 | -0.18 -0.12 -0.14 | 0.56 0.00 | 1.80 1.07", "O1 | 1.74 0.18 0.50 | 0.06 0.19 0.00 | 0.00 0.00 | -1.46 -1.50", "O2 | -0.12 -1.35 -1.18 | 0.19 0.00 0.18 | 0.12 0.00 | -1.48 -1.50", "O3 | -1.08 -0.78 0.79 | -0.01 0.08 0.00 | 0.11 0.00 | -1.42 -1.43", "O4 | -0.68 0.81 -0.78 | 0.02 -0.03 -0.10 | 0.10 0.00 | -1.42 -1.43", "Si1 | -2.46 -0.49 1.64 | 0.03 0.02 -0.01 | 0.02 0.00 | 3.34 3.34", "Si2 | -1.50 1.72 -1.89 | 0.00 -0.03 -0.01 | 0.02 0.00 | 3.34 3.33", "Si3 | 0.91 -2.41 -1.80 | 0.00 0.01 0.00 | 0.02 0.00 | 3.36 3.35"]}, "curves_in_HSE06": {"columns": "x | Q in u½Å | the cell's energy in eV above its own minimum, of C_Si–H_i(0) | of C_Si–H_i(-1). Brackets mark a point that the curve leaves out, as one charge's electrons are changing their state there or before it, and a dash one that wasn't obtained.", "points": ["-0.97 | -2.62 | 2.549 | (5.209)", "-0.70 | -1.89 | 1.381 | (4.048)", "-0.46 | -1.25 | 0.606 | 3.119", "-0.26 | -0.71 | 0.187 | 2.428", "0.00 | 0.00 | 0.000 | 1.679", "0.25 | 0.68 | 0.138 | 1.083", "0.50 | 1.35 | 0.480 | 0.571", "0.75 | 2.03 | 0.988 | 0.169", "1.00 | 2.71 | 1.739 | 0.000", "1.24 | 3.35 | 2.778 | 0.187", "1.42 | 3.85 | 3.829 | 0.605", "1.64 | 4.43 | 5.311 | 1.383", "1.88 | 5.09 | 7.195 | 2.554"]}, "host_crystal": {"primitive_cell_Å": ["4.9192 0.0000 0.0000", "-2.4596 4.2602 0.0000", "0.0000 0.0000 5.4160"], "supercell_matrix": [[-2, 1, 0], [-2, -3, 0], [2, 1, 2]], "nearest_image_Å": 13, "means_over_directions_in_r²SCAN": {"optical_permittivity": 2.4, "static_permittivity": 4.5, "mean_longitudinal_optical_phonon_meV": 124}, "masses_of_one_band_and_valley_in_HSE06": {"electron": {"density_of_states": 0.49, "harmonic_mean": 0.49}, "hole": {"density_of_states": 4.2, "harmonic_mean": 3.0}}}, "notes_on_the_results": {"notes_with_values_in_HSE06_unless_they_name_another_method": ["In C_Si–H_i(0), C has left its site.", "C_Si–H_i(0) is never the lowest charge (a negative U), by at least 0.13 eV: +1 and -1 are equal at 4.96 eV from the valence band's edge.", "This C_Si–H_i(-1) lies 1.35 eV above the lowest that was found at that charge, and so is metastable. The level between the two charges' lowest states is at 4.83 eV from the valence band's edge.", "In C_Si–H_i(-1), C has left its site.", "A level that involves a strongly relaxed state can depend on the cell. "]}, "run_times": ["HSE06 relaxation and search for lower electronic states in our DFT code, 4 runs (145 atoms): 17 to 24 s each on one H100.", "HSE06 in our DFT code: both charges' relaxations, the points of both curves, and the searches for lower electronic states (145 atoms): 121 s on one H100.", "HSE06 relaxation of the perfect supercell, and band edges in the primitive cell, in our DFT code (144 atoms): 15 s on one H200.", "HSE06 electron–phonon couplings with the band edges in our DFT code (145 atoms): 115 s on one H100.", "DD-r²SCAN in our DFT code: both charges' relaxations, the points of both curves, and the searches for lower electronic states (145 atoms): 174 s on one H100.", "DD-r²SCAN relaxation of the perfect supercell, and band edges in the primitive cell, in our DFT code (144 atoms): 14 s on one H200.", "HISS in our DFT code: both charges' relaxations, the points of both curves, and the searches for lower electronic states (145 atoms): 170 s on one H100.", "HISS relaxation of the perfect supercell, and band edges in the primitive cell, in our DFT code (144 atoms): 24 s on one H200.", "r²SCAN in our DFT code: both charges' relaxations, the points of both curves, and the searches for lower electronic states (145 atoms): 565 s on 32 vCPUs (AMD EPYC 9755).", "r²SCAN relaxation of the perfect supercell, and band edges in the primitive cell, in our DFT code (144 atoms): 10 s on 32 vCPUs (AMD EPYC)."]}